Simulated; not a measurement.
{"formula": "SiC", "space_group": "F-43m", "property": "point defect", "of": {"defect": "O on C's site"}, "method": {"name": "r²SCAN supercell at one k-point, searched from several starting structures in PBEsol, corrected for its size, and set against HSE06's band edges, with the energies of the states that are stable or nearly so from a larger supercell of 144 atoms", "program": "VASP 6.6.1, with our DFT code for the band edges and the permittivity, and pydefect 0.10.1 for the correction", "known_error": "This sort of defect wasn't checked systematically, but donors' levels deeper than 0.1 eV were 0.4 eV from measured ones on average, and anion vacancies' 0.6 eV; formation energies were 0.5 eV off for Schottky and Frenkel pairs, nearly all in halides, and a like calculation of neutral oxygen vacancies was 0.8 eV off; those tests had no larger supercell."}, "notes": ["Charges from +2 to 0 were calculated, in a supercell of 72 atoms whose images lie 9.7 Å apart. There, at one mean-value k-point, away from Γ, VASP relaxed nine defect structures with PBEsol, and then, with r²SCAN, the best at each charge that the defect held. A relaxation stops, often at its first step in the second functional, once it is predicted to gain under 4 meV more in the first or 8 meV in the second, and that gain is counted. One that runs out of steps may have up to 50 meV left. The size correction (after Kumagai and Oba) uses a static permittivity of 9.8.", "Only the nearest neighbours are listed, so longer bonds may be left out.", "The remaining notes are on the crystal's structure and ground state.", "The gap in r²SCAN is typically 20 to 30% too narrow, by our tests."], "caution": "Some of these results are doubtful; see the notes after them.", "values": {"host_band_gap_eV": 2.23, "stable_charges": [2, 1, 0], "further_charges_may_be_stable": true, "transition_levels": [{"charges": "+2/+1", "above_valence_band_eV": 1.93, "below_conduction_band_eV": 0.3}, {"charges": "+1/0", "above_valence_band_eV": null, "below_conduction_band_eV": null}], "formation_energy_with_fermi_level_at_valence_band_top_eV": {"+2": -0.68, "+1": 1.25, "0": null}, "formation_energy_with_fermi_level_in_mid_gap_eV": 1.55, "growth_for_these_energies": {"favours_the_defect": "most", "chemical_potentials_from_elements_at_0_K_eV": {"O": -4.53, "C": -0.6}, "in_equilibrium_with": ["elemental Si", "solid SiO₂ from the Materials Project"]}, "unpaired_electrons": {"+2": 0, "+1": 1}}, "structure": {"cell": {"a": 4.356}, "sites": [["Si", "4a", 0, 0, 0], ["C", "4c", 0.25, 0.25, 0.25]], "relaxed_in": "r²SCAN", "starting_structure": "a measured one from the Crystallography Open Database"}, "ground_state": {"method": "r²SCAN", "program": "our DFT code", "energy_above_hull_meV_per_atom": 0, "magnetic_order": "none"}, "notes_on_the_results": {"notes": ["Aligned by the mean electrostatic potential, HSE06's valence-band top lies 0.50 eV below r²SCAN's, and its conduction-band bottom 0.01 eV above r²SCAN's, whose gap is 1.72 eV with the supercell's settings. Unless it is said below, a deep level stays put while those edges move, so its depth changes by that edge's shift.", "With r²SCAN, VASP also relaxed the states that are stable or nearly so in a larger supercell, of 144 atoms whose images lie 12.7 Å apart, and corrected them likewise. That changed their energies by −0.02 eV at +2, 0.00 eV at +1 and −0.07 eV at 0. The results include those changes, while the structures, the relaxation that follows a capture and any other state's energy are the first cell's. Counting from the valence-band top, the first cell alone gave (+2/+1) at 1.91 eV; (+1/0) not settled.", "The level (+1/0) isn't given: a further electron may well be held like the one before it, but this method can't show how deeply. It isn't known whether the defect can turn negative. At a charge of +1 the electron has a wide orbital made of the band's own states, so that electron's energy is counted from the conduction-band bottom, and moves with it from r²SCAN to HSE06.", "At a charge of +2, it has 4 Si at 1.98 to 2.05 Å, where C had 4 Si at 1.89 Å. At a charge of +1, with one unpaired electron and 43% of the atoms' spin on four Si and one O, it has 4 Si at 1.99 to 2.04 Å, where C had 4 Si at 1.89 Å.", "The following capture's numbers are only for information, and aren't settled, since a carrier has a wide orbital, which so small a cell confines. At a charge of +1 the defect can capture a hole from the valence-band top, which frees 1.93 eV. The atoms then move, by 0.2 amu^½ Å in mass-weighted distance, and give 0.12 eV to phonons, so the emission peaks at 1.81 eV. Of that relaxation, 0.09 eV is the correction for the cell's size, mostly for the ions' polarisation beyond it. The motion and its forces are only those within the cell. They relax too little within the cell for the phonons' energy to be told from noise, but by a classical estimate the band is 0.18 eV wide at half its height at 300 K. As it came, that energy is 91 meV, for a Huang–Rhys factor of 1.3, which is only for information. The two states' parabolas cross 7.0 eV up, which is the classical barrier to capture without light. Any error in HSE06's gap passes into these energies.", "These further numbers aren't settled. By r²SCAN's own states, at +2, +1 and 0, (+1/0) lies 0.03 eV inside the conduction band. A carrier in a wide orbital is counted from its band edge there, and moves with it from r²SCAN to HSE06. The energy of so spread an electron depends on the cell. At its one k-point, the perfect crystal's lowest empty level lies 0.70 eV above the conduction-band bottom.", "These numbers aren't settled, and are only for information. With the Fermi level at the valence-band top, the formation energy came out at 3.44 eV or less at a charge of 0. A bound isn't a run's energy, but that of the next charge with a weakly bound carrier added.", "O₂ is taken as no richer than at 1000 K and 1 bar, and all else is at 0 K. With the Fermi level less than 0.34 eV above the valence-band top its energy is below zero, so it would form until it had pushed the Fermi level back.", "The functionals r²SCAN and HSE06 agree that this defect can turn positive (a donor level), and that it is stable at a charge of +2, +1 and 0. A level counts here however deep it is, and needn't dope the crystal. Further charges may be stable in each. The defect has no settled list of charges in DD-RSH-CAM. No level has a value in two of them. These results aren't independent: each hybrid starts from r²SCAN's structures and spins and tries no other charge, and r²SCAN takes HSE06's band edges.", "Across a series of dopants on C's site in this crystal, r²SCAN, HSE06 and DD-RSH-CAM only partly agree on the trend of the levels that all three give as values. Among 7 dopants, 14 pairs of those levels have the same charges and lie at least 5% of the gap apart in some functional, and all three put 10 of these pairs in the same order. That leaves out any level that one of them doesn't settle, on which they may agree less. On whether a dopant can turn positive, negative, both or neither anywhere in the gap, they agree for 7 of the 7 whose stable charges all three give."]}, "run_times": {"this_property": ["Our DFT code, r²SCAN single point (2 atoms, 432 k-points): 3 s on 4 vCPUs (AMD EPYC).", "Our DFT code, HSE06 single point with band energies (2 atoms, 432 k-points, bands at 1 k-point): 4 s on 16 vCPUs (AMD EPYC).", "Our DFT code, r²SCAN single point with band energies (2 atoms, 10×10×10 k-mesh, bands at 4 k-points): 3 s on 4 vCPUs (AMD EPYC).", "Our DFT code, r²SCAN DFPT Γ-point phonons, permittivity and Born charges with their ground state (2 atoms, 432 k-points, further k-points of its own for the field's response): 5 s on 4 vCPUs (AMD EPYC).", "pydefect, finite-size charge corrections, 11 runs: 2 to 3 s each on 4 vCPUs (AMD EPYC), summing to 26 s.", "Its runs, timed or not, include those on the perfect crystal, and any on an element, but not those behind its hull of competing phases."]}}